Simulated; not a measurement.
{"formula": "Li2Tl(CO3)(PO4)", "space_group": "P2_1/m", "property": "spin–orbit splittings at the band edges", "method": {"name": "r²SCAN with spin–orbit coupling", "program": "dft", "known_error": "In our tests on 11 semiconductors with no atom heavier than tellurium, r²SCAN's split-off energies were typically 5% under the measured ones (in Carrier and Wei, arXiv:cond-mat/0403409), while its gaps are usually too narrow, and its spin splittings have had only one test against measurement (Sakano et al., arXiv:1205.3005)."}, "notes": ["The bands, and so the gap, were made self-consistent with spin–orbit coupling, with no atom moved.", "The crystal has an inversion, which with time reversal keeps every level twofold, so no band's spins are split.", "Coordinates of k are in the reciprocal axes of the conventional cell.", "The remaining notes are on the crystal's structure and ground state.", "The gap in r²SCAN is typically 20 to 30% too narrow, by our tests."], "structure": {"cell": {"a": 4.814, "b": 6.515, "c": 9.338, "beta": 96.92}, "sites": [["Li", "4f", 0.2146, -0.0067, 0.3319], ["Tl", "2e", 0.2524, 0.25, 0.8763], ["C", "2e", 0.2581, 0.25, 0.5717], ["P", "2e", 0.7619, 0.25, 0.1094], ["O", "2e", 0.0094, 0.25, 0.606], ["O", "2e", 0.3149, 0.25, 0.4427], ["O", "2e", 0.437, 0.25, 0.1015], ["O", "2e", 0.469, 0.25, 0.6775], ["O", "2e", 0.8208, 0.25, 0.9509], ["O", "4f", 0.1159, 0.5618, 0.8064]], "relaxed_in": "r²SCAN", "starting_structure": "a calculated one from the Materials Project"}, "values": {"r²SCAN_gap_without_the_coupling_eV": 2.14, "r²SCAN_gap_with_the_coupling_eV": 2.15, "valence_top_at": "zone-boundary point k = (0.5, 0, −0.5)", "conduction_bottom_at": "Γ", "valence_spin_splitting_meV": 0, "valence_spin_splitting_coefficient_α_eV_Å": 0, "conduction_spin_splitting_meV": 0, "conduction_spin_splitting_coefficient_α_eV_Å": 0}, "ground_state": {"method": "r²SCAN", "program": "dft", "energy_above_hull_meV_per_atom": 56, "magnetic_order": "none"}, "notes_on_the_results": {"notes": ["Without the coupling, neither edge is a threefold level that lies clear of the other bands, so no split-off energy is given."]}, "run_times": {"this_property": ["r²SCAN+SOC single point with band energies (24 atoms, 30 k-points, with a search for the band edges over many further k-points): 15 s on 16 vCPUs (Intel Xeon)."]}}